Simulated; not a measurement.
{"formula": "Nb2MnRh5", "space_group": "Pbam", "property": "altermagnetism and spin splitting", "method": {"name": "r²SCAN", "program": "dft", "known_error": "Its classing of a given order agreed with a second analysis for all 137 antiferromagnets in our tests, so it is as sure as the calculated order and structure."}, "notes": ["The remaining notes are on the crystal's structure and ground state.", "r²SCAN can give a metal moments that are too large, or that the real one lacks, and can choose the wrong order."], "values": {"is_altermagnet": false, "largest_spin_moment_within_a_sphere_μB": 3.79, "best_other_order_less_best_altermagnet_meV_per_magnetic_atom": -19}, "structure": {"cell": {"a": 5.458, "b": 10.839, "c": 3.958}, "sites": [["Nb", "4g", 0.2045, 0.3641, 0], ["Mn", "2b", 0, 0, 0.5], ["Rh", "2d", 0, 0.5, 0.5], ["Rh", "4g", 0.2183, 0.1161, 0], ["Rh", "4h", 0.0427, 0.7531, 0.5]], "relaxed_in": "r²SCAN", "starting_structure": "a calculated one from the Alexandria database"}, "ground_state": {"method": "r²SCAN", "program": "dft", "energy_above_hull_meV_per_atom": 0, "magnetic_order": "antiferromagnetic"}, "notes_on_the_results": {"notes": ["In the calculated order, spins are opposed in all of the Mn–Mn pairs at 3.96 Å and in all at 5.46 Å. The real crystal's pattern can be another.", "It isn't an altermagnet, since a translation takes one spin's atoms to the other's, which makes the two spins' bands the same at every k-point. Of the orders that were searched, the best altermagnet lies 19 meV per Mn higher. That compares the best order of each sort on the structure and k-points of the search's rougher runs, and so leaves out what each gains by relaxing."]}}